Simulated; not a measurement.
{"formula": "Nb14IrPd", "space_group": "Cmmm", "property": "Mössbauer parameters", "of": {"nucleus": "193Ir"}, "method": {"name": "r²SCAN", "program": "dft", "known_error": "These runs use's own PAW data, which differ from the ground state's."}, "notes": ["Spin–orbit coupling is left out, which can move the gradients at and beside Ir. In our tests it moved some heavy elements' by next to nothing, and Bi's in Bi₂Se₃ by over half."], "values": {"sites": {"Ir": {"isomer_shift_mm_per_s": 1.76, "quadrupole_splitting_mm_per_s": 3.87, "Vzz_1e21_V_per_m2": 24.8, "asymmetry": 0.27, "Vzz_axis": "along a"}}}, "structure": {"cell": {"a": 6.616, "b": 9.287, "c": 9.108}, "sites": [["Nb", "2a", 0, 0, 0], ["Nb", "2b", 0.5, 0, 0], ["Nb", "4e", 0.25, 0.25, 0], ["Nb", "4f", 0.25, 0.25, 0.5], ["Nb", "8n", 0, 0.249, 0.2554], ["Nb", "8o", 0.2543, 0, 0.2552], ["Ir", "2c", 0.5, 0, 0.5], ["Pd", "2d", 0, 0, 0.5]], "relaxed_in": "r²SCAN", "starting_structure": "a calculated one from the Alexandria database"}, "ground_state": {"method": "r²SCAN", "program": "dft", "energy_above_hull_meV_per_atom": 36, "magnetic_order": "none"}, "notes_on_the_results": {"notes": ["The parameters are for atoms at rest. Velocities are for the γ ray of 73 keV. The splitting has the sign of eQVzz, for the ground level's tabulated quadrupole moment Q of +751 mb (Stone, IAEA, INDC(NDS)-0833, 2021).", "By Löwdin's projections in the DFT code, Ir's d orbitals hold 7.85 electrons, and dxy + dx²−y² − (dxz + dyz)/2 − dz² is −0.03, with z along the axis of Vzz. These counts move charge from anions to cations, so they compare only between sites with like neighbours, and to about 0.03 electron. A positive imbalance makes Vzz more positive, but uneven p orbitals, which aren't counted, often outweigh it.", "The isomer shift is against Ir metal, from the density at the nucleus by a straight line that is fitted to the measured shifts of 7 sites. So few sites make the known error itself unsure, and five of them are complex ions, which we calculated in salts of our own choice."]}, "run_times": {"this_property": ["r²SCAN single point with electric field gradients (16 atoms, 847 k-points): 1.9 min on 4 vCPUs (Intel Xeon).", "r²SCAN single point with electric field gradients on a coarser k-mesh as a check (16 atoms, 360 k-points): 1.8 min on 4 vCPUs (Intel Xeon).", "r²SCAN single point (16 atoms, 800 k-points): 59 s on 16 vCPUs (Intel Xeon).", "Together these used 30 vCPU-minutes."]}}